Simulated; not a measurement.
{"formula": "TiGeO3", "space_group": "I4/m", "property": "phonon spectrum", "method": {"name": "harmonic phonons by finite displacements in r²SCAN+U+rVV10", "program": "Our DFT code for the forces and phonopy 4.13 for the interpolation, with our own scripts for the force constants and sums", "known_error": "In our tests of r²SCAN, 11 of 136 crystals with a measured structure had an imaginary mode, and in 7 crystals whose lowest mode was at 20i to 73i cm⁻¹, VASP's lay within 9 cm⁻¹ of it."}, "notes": ["The force constants are from frozen waves at 8 distinct wavevectors, on a superlattice that is at least 20 Å across.", "The LO–TO splitting is from Born charges and ε∞ found by perturbation theory in our DFT code with r²SCAN+U.", "The optical frequencies at Γ are without the shift of the longitudinal modes.", "The zone's boundary is listed only where a wave doubles the cell.", "The dispersion's lines are in the reciprocal axes of the conventional cell, and run from Γ up to the wave that doubles the primitive cell. A point with * is interpolated, which is least sure for the lowest branches, and can make a real mode imaginary. At ζ = 0 the longitudinal modes have their shift for that direction.", "A negative frequency is an imaginary one.", "Wavevectors q are in the reciprocal axes of the conventional cell. After ≡ comes the shortest equivalent one.", "The remaining notes are on the crystal's structure and ground state.", "In our tests on oxides, the gap in r²SCAN with a U missed measured ones by 0.5 eV on average, and was about as often too wide as too narrow."], "caution": "Some of these results are doubtful; see the notes after them.", "structure": {"cell": {"a": 12.173, "c": 3.691}, "sites": [["Ti", "8h", 0.0351, 0.3535, 0], ["Ge", "8h", 0.3118, 0.3607, 0], ["O", "8h", 0.0547, 0.763, 0], ["O", "8h", 0.1048, 0.5259, 0], ["O", "8h", 0.1744, 0.2959, 0]], "relaxed_in": "r²SCAN+U+rVV10 (U = 1.4 eV on Ti)", "starting_structure": "a guess, made by putting other elements into another crystal's structure, and relaxing or resizing it with learned potentials"}, "values": {"has_imaginary_modes": true, "most_imaginary_frequency_cm-1": -177, "most_imaginary_at": "Γ", "highest_frequency_cm-1": 859, "optical_frequencies_at_gamma_cm-1": [-177, -159, -143, -143, 79, 92, 95, 95, 135, 137, 147, 153, 153, 167, 167, 179, 184, 194, 216, 226, 226, 235, 235, 239, 250, 268, 280, 291, 292, 294, 294, 306, 306, 311, 380, 380, 396, 396, 414, 443, 445, 451, 451, 459, 521, 526, 611, 611, 619, 677, 677, 702, 709, 752, 752, 777, 838], "highest_longitudinal_frequency_at_gamma_cm-1": 841, "frequencies_at_zone_boundary_cm-1": {"q = (1/2, 1/2, 0)": [-168, -165, -143, -143, 40, 41, 54, 59, 95, 98, 116, 125, 127, 145, 153, 155, 168, 173, 185, 190, 205, 216, 217, 226, 235, 237, 250, 252, 275, 284, 287, 291, 293, 301, 302, 306, 307, 382, 385, 388, 405, 414, 445, 448, 452, 461, 502, 521, 537, 606, 611, 611, 690, 702, 702, 725, 752, 788, 826, 844], "q = (0, 0, 1) ≡ (1, 0, 0)": [-164, -164, -144, -143, 29, 67, 76, 76, 83, 106, 117, 117, 125, 125, 142, 163, 167, 172, 195, 195, 216, 217, 218, 218, 236, 236, 237, 259, 279, 284, 284, 284, 293, 300, 300, 306, 307, 386, 386, 398, 398, 410, 433, 460, 460, 476, 481, 521, 539, 598, 611, 611, 693, 702, 731, 731, 767, 793, 793, 843], "q = (1/2, 0, 1/2)": [-92, -76, -56, -39, 27, 62, 75, 89, 106, 113, 126, 132, 142, 144, 155, 155, 192, 193, 200, 202, 206, 206, 228, 232, 237, 246, 259, 265, 291, 291, 294, 295, 341, 342, 367, 368, 380, 380, 413, 413, 442, 443, 448, 448, 472, 473, 501, 501, 624, 627, 631, 633, 660, 663, 668, 673, 802, 802, 826, 826]}, "dispersion_cm-1": {"(ζ, 0, 0)": {"ζ = 0": [-177, -159, -143, -143, 0, 0, 0, 79, 92, 95, 104, 135, 137, 147, 153, 153, 167, 179, 184, 194, 204, 215, 226, 235, 235, 237, 239, 250, 268, 280, 291, 292, 294, 300, 306, 306, 311, 380, 386, 396, 403, 414, 443, 445, 451, 459, 514, 521, 526, 611, 611, 619, 677, 702, 709, 722, 752, 777, 838, 841], "ζ = 1/2*": [-170, -164, -143, -143, 34, 42, 50, 71, 94, 98, 110, 122, 136, 143, 144, 161, 168, 176, 183, 200, 200, 216, 224, 229, 230, 236, 247, 252, 274, 282, 287, 289, 296, 299, 305, 306, 307, 385, 387, 392, 397, 416, 436, 450, 453, 472, 497, 521, 535, 606, 611, 611, 696, 702, 705, 727, 755, 781, 823, 843], "ζ = 1": [-164, -164, -144, -143, 29, 67, 76, 76, 83, 106, 117, 117, 125, 125, 142, 163, 167, 172, 195, 195, 216, 217, 218, 218, 236, 236, 237, 259, 279, 284, 284, 284, 293, 300, 300, 306, 307, 386, 386, 398, 398, 410, 433, 460, 460, 476, 481, 521, 539, 598, 611, 611, 693, 702, 731, 731, 767, 793, 793, 843]}, "(ζ, ζ, 0)": {"ζ = 0": [-177, -159, -143, -143, 0, 0, 0, 79, 92, 95, 104, 135, 137, 147, 153, 153, 167, 179, 184, 194, 204, 215, 226, 235, 235, 237, 239, 250, 268, 280, 291, 292, 294, 300, 306, 306, 311, 380, 386, 396, 403, 414, 443, 445, 451, 459, 514, 521, 526, 611, 611, 619, 677, 702, 709, 722, 752, 777, 838, 841], "ζ = 1/4*": [-173, -163, -144, -142, 23, 29, 39, 73, 95, 96, 107, 125, 139, 143, 154, 156, 169, 176, 183, 197, 197, 216, 225, 227, 235, 236, 246, 251, 271, 281, 290, 291, 294, 300, 306, 306, 307, 381, 386, 390, 403, 415, 445, 446, 451, 459, 507, 521, 533, 611, 611, 612, 683, 702, 706, 724, 752, 782, 831, 843], "ζ = 1/2": [-168, -165, -143, -143, 40, 41, 54, 59, 95, 98, 116, 125, 127, 145, 153, 155, 168, 173, 185, 190, 205, 216, 217, 226, 235, 237, 250, 252, 275, 284, 287, 291, 293, 301, 302, 306, 307, 382, 385, 388, 405, 414, 445, 448, 452, 461, 502, 521, 537, 606, 611, 611, 690, 702, 702, 725, 752, 788, 826, 844]}, "(0, 0, ζ)": {"ζ = 0": [-159, -143, -143, 0, 0, 0, 41, 79, 92, 95, 95, 135, 137, 147, 153, 153, 167, 167, 179, 184, 215, 226, 226, 235, 235, 239, 250, 268, 275, 282, 291, 292, 294, 294, 306, 306, 311, 380, 380, 396, 396, 414, 443, 445, 451, 451, 459, 526, 611, 611, 619, 677, 677, 702, 709, 752, 752, 768, 777, 838], "ζ = 1/2*": [-84, -84, -59, 17, 18, 71, 71, 85, 112, 112, 115, 142, 143, 143, 149, 151, 190, 190, 196, 199, 210, 212, 225, 225, 239, 252, 252, 280, 288, 291, 291, 301, 337, 337, 370, 370, 379, 380, 406, 419, 442, 442, 447, 448, 473, 473, 498, 503, 624, 630, 631, 631, 661, 667, 667, 669, 801, 801, 826, 826], "ζ = 1": [-164, -164, -144, -143, 29, 67, 76, 76, 83, 106, 117, 117, 125, 125, 142, 163, 167, 172, 195, 195, 216, 217, 218, 218, 236, 236, 237, 259, 279, 284, 284, 284, 293, 300, 300, 306, 307, 386, 386, 398, 398, 410, 433, 460, 460, 476, 481, 521, 539, 598, 611, 611, 693, 702, 731, 731, 767, 793, 793, 843]}}, "density_of_states": {"bin_width_cm-1": 50, "percent_of_modes": [2, 7, 10, 8, 10, 11, 5, 7, 6, 6, 2, 0, 6, 4, 2, 4, 3, 1], "percent_imaginary": 6.0}, "mean_frequency_cm-1": null, "zero_point_energy_meV_per_atom": null, "vibrational_entropy_J_per_K_mol_atoms": null, "isochoric_heat_capacity_J_per_K_mol_atoms": null}, "ground_state": {"method": "r²SCAN+U+rVV10", "program": "our DFT code", "energy_above_hull_meV_per_atom": 195, "magnetic_order": "none"}, "notes_on_the_results": {"notes": ["There are imaginary modes at 8 of the 8 wavevectors that were calculated. The lowest calculated mode is 177i cm⁻¹ at Γ. It has 47% of its kinetic energy on Ge and 47% on O, and moves the atoms mostly along c. O moves furthest. So the crystal would distort at 0 K, unless zero-point motion prevents it. Heat can make such a structure stable, which harmonic phonons can't show.", "The sums over the modes don't count as values, since they need every mode to be real. With every imaginary mode, which is 6.0% of all, taken as a real one of the same size, the sums over the zone give a mean frequency of 341 cm⁻¹, a zero-point energy of 63.4 meV per atom, and at 298 K an entropy of 22.0 and a heat capacity of 19.4 J/(K·mol of atoms).", "The remaining notes are on the crystal's structure and ground state.", "Another structure of this formula, one from the Materials Project in space group R-3, lies 76 meV per atom below the crystal."]}, "run_times": {"this_property": ["Our DFT code, r²SCAN+U+rVV10 single point (20 atoms, 96 k-points): 26 s on 4 vCPUs (AMD EPYC).", "Our DFT code, r²SCAN+U+rVV10 single point, 149 runs: from 16 s (20 atoms, 96 k-points) to 5.5 min (120 atoms, 16 k-points) on 16 vCPUs, summing to 2.7 h.", "Our DFT code, r²SCAN+U DFPT permittivity and Born charges with their ground state (20 atoms, 81 k-points, further k-points of its own for the field's response): 38 s on 16 vCPUs (AMD EPYC).", "phonopy, phonon spectrum and thermal properties from given force constants (20 atoms): 10 s on 4 vCPUs (AMD EPYC).", "phonopy, phonon density of states from given force constants (20 atoms): 5 s on 4 vCPUs (AMD EPYC).", "phonopy, phonon dispersion from given force constants (20 atoms): 2 s on 4 vCPUs (AMD EPYC).", "Together these used 43 vCPU-hours."]}}